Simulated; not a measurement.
{"formula": "TiTaC", "space_group": "P3m1", "property": "relaxed structure and formation energy", "method": {"name": "r²SCAN", "program": "dft", "known_error": "On alloys and other crystals with few anions or none in our tests, it missed measured formation enthalpies by 0.05 eV per atom and volumes by 1.5% on average. Its competing phases and elements may have used one too. Put on one zero, their energies agreed within 0.13 meV per atom in nine of ten, but about one magnetic run in fifty ended in another state."}, "notes": ["A learned potential took the relaxation's first steps, and DFT finished it. No distortion of lower symmetry was looked for, except any that an order of spins or orbitals brings, so the crystal may be unstable against one.", "The values with spin–orbit coupling rest on a further run, with no atom moved and the spins started along c. All the others leave it out.", "The hull is built from a list of measured and predicted phases of these elements, in the same method. Most of those were relaxed by a learned potential and then loosely by DFT, which in a few left the potential's cell as it was.", "In our tests the cohesive energies of 22 transition metals missed by 0.4 eV per atom on average, and a compound carries its elements' errors in proportion.", "The states at the Fermi level are averaged over about 0.1 eV.", "The formation energy is relative to ω-Ti (lower in r²SCAN than its usual form), bcc Ta and graphite.", "Our list of phases has no other structure of this formula, so none was compared."], "caution": "Some of these results are doubtful; see the notes after them.", "structure": {"cell": {"a": 3.074, "c": 4.918}, "sites": [["Ti", "1a", 0, 0, 0], ["Ta", "1b", "1/3", "2/3", 0.4974], ["C", "1c", "2/3", "1/3", 0.2412]], "relaxed_in": "r²SCAN", "before_relaxation": {"source": "a calculated one from the Alexandria database", "space_group": "P3m1", "cell": {"a": 3.084, "c": 4.932}, "sites": [["Ti", "1a", 0, 0, 0], ["Ta", "1b", "1/3", "2/3", 0.4991], ["C", "1c", "2/3", "1/3", 0.2425]]}}, "values": {"formation_energy_eV_per_atom": -0.685, "energy_above_hull_meV_per_atom": 51, "cohesive_energy_eV_per_atom": 7.44, "band_gap_eV": 0.0, "states_at_fermi_level_per_eV_per_atom": 0.65, "unenhanced_sommerfeld_coefficient_mJ_per_K2_per_mol_of_atoms": 1.54, "density_g_per_cm3": 9.93, "volume_Å3_per_atom": 13.42, "magnetic_order": "ferromagnetic", "kind_of_order_is_decided_in_this_method": false, "net_moment_μB_per_formula_unit": 0.51, "formation_energy_with_spin_orbit_eV_per_atom": -0.689, "band_gap_with_spin_orbit_eV": 0.0, "states_at_fermi_level_with_spin_orbit_per_eV_per_atom": 0.68, "dimensions_of_bonding": 3, "is_polar": true, "nearest_neighbours_Å": {"Ti–C": 2.13, "Ta–C": 2.18}, "neighbours": {"Ti": "3 C at 2.13 Å, 6 Ta (3 at 3.02 and 3 at 3.04 Å) and 6 Ti at 3.07 Å", "Ta": "3 C at 2.18 Å, 6 Ti (3 at 3.02 and 3 at 3.04 Å) and 6 Ta at 3.07 Å", "C": "3 Ti at 2.13 Å and 3 Ta at 2.18 Å [CTi₃Ta₃ octahedron]"}, "lowest_mixture_of_other_formulas": [{"formula": "Ti3C2", "space_group": "Fddd", "share_of_atoms": 0.556, "formation_energy_eV_per_atom": -0.903, "structure_is_from": "Alexandria"}, {"formula": "Ta2C", "space_group": "P-3m1", "share_of_atoms": 0.333, "formation_energy_eV_per_atom": -0.698, "structure_is_from": "the Materials Project"}, {"formula": "Ta", "space_group": "P-42_1m", "share_of_atoms": 0.111, "formation_energy_eV_per_atom": -0.01, "lies_below_the_elements_reference": true, "structure_is_from": "the Materials Project"}], "energy_above_that_mixture_meV_per_atom": 51}, "notes_on_the_results": {"notes": ["The magnetic order is undecided, since a rougher run with opposed spins, which are slight within the atomic spheres, ended near or below parallel spins and wasn't followed up. DFT often gives a metal weak moments that the real one lacks, so this one's may not be real."]}, "run_times": {"relaxation_and_ground_state": ["The learned potential PET-MAD, first guess at the structure, which DFT may not use (3 atoms): 11 s on 4 vCPUs (Intel Xeon).", "r²SCAN single point, 9 runs: from 5 s (3 atoms, 972 k-points, light settings) to 2.2 min (6 atoms, 486 k-points, spin-polarised, light settings) on 4 vCPUs, summing to 4.2 min.", "r²SCAN relaxation, 4 runs (3 atoms): from 11 s (1,125 k-points, 5 steps) to 64 s (6,561 k-points, spin-polarised, 5 steps) on 4 vCPUs (Intel Xeon), summing to 2.0 min.", "r²SCAN single point with band energies (3 atoms, 6,561 k-points, bands at 622 k-points, spin-polarised): 44 s on 4 vCPUs (Intel Xeon Platinum 8488C).", "r²SCAN single point with density of states (3 atoms, 3,600 k-points, spin-polarised): 34 s on 4 vCPUs (Intel Xeon Platinum 8488C).", "r²SCAN+SOC single point with density of states (3 atoms, 3,600 k-points): 5.1 min on 4 vCPUs (Intel Xeon Platinum 8488C).", "Together these used 51 vCPU-minutes."]}}